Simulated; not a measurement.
{"formula": "Pb2Sb2S5", "space_group": "Pnma", "property": "spin–orbit splittings at the band edges", "method": {"name": "r²SCAN with spin–orbit coupling", "program": "dft", "known_error": "In our tests on 11 semiconductors with no atom heavier than tellurium, r²SCAN's split-off energies were typically 5% under the measured ones (in Carrier and Wei, arXiv:cond-mat/0403409), while its gaps are usually too narrow, and its spin splittings have had only one test against measurement (Sakano et al., arXiv:1205.3005)."}, "notes": ["The bands, and so the gap, were made self-consistent with spin–orbit coupling, with no atom moved.", "The crystal has an inversion, which with time reversal keeps every level twofold, so no band's spins are split.", "Coordinates of k are in the reciprocal axes of the conventional cell.", "The remaining notes are on the crystal's structure and ground state.", "With spin–orbit coupling a gap in r²SCAN+rVV10 is usually too narrow, so it needn't be nearer the real one than the gap without."], "caution": "The crystal's structure or ground state is in some doubt; see the notes after the results.", "values": {"r²SCAN_gap_without_the_coupling_eV": 1.24, "r²SCAN_gap_with_the_coupling_eV": 1.12, "valence_top_at": "near k = (0.33, 0, 0)", "conduction_bottom_at": "near k = (0, 0, 0.29)", "valence_spin_splitting_meV": 0, "valence_spin_splitting_coefficient_α_eV_Å": 0, "conduction_spin_splitting_meV": 0, "conduction_spin_splitting_coefficient_α_eV_Å": 0}, "structure": {"cell": {"a": 19.929, "b": 3.984, "c": 11.377}, "sites": [["Pb", "4c", 0.0958, 0.25, -0.0055], ["Pb", "4c", 0.2082, 0.25, 0.327], ["Sb", "4c", 0.3687, 0.25, 0.1158], ["Sb", "4c", 0.4718, 0.25, 0.7939], ["S", "4c", 0.0778, 0.25, 0.4281], ["S", "4c", 0.1691, 0.25, 0.744], ["S", "4c", 0.2659, 0.25, 0.0039], ["S", "4c", 0.3686, 0.25, 0.6801], ["S", "4c", 0.4807, 0.25, 0.3639]], "relaxed_in": "r²SCAN+rVV10", "starting_structure": "a calculated one from the Materials Project"}, "ground_state": {"method": "r²SCAN+rVV10", "program": "dft", "energy_above_hull_meV_per_atom": 8, "magnetic_order": "none"}, "notes_on_the_results": {"notes": ["Without the coupling, neither edge is a threefold level that lies clear of the other bands, so no split-off energy is given.", "The remaining notes are on the crystal's structure and ground state.", "The ground state's band edges weren't searched for again with spin–orbit coupling, so its gap with that may be too wide.", "Spin–orbit coupling narrows the gap in r²SCAN+rVV10 little, if at all. In our tests on such compounds of Pb, Bi or Po, that gap was typically 20 to 30% narrower than HSE06's, which may itself be too wide."]}, "run_times": {"this_property": ["r²SCAN single point (36 atoms, 10 k-points): 20 s on 4 vCPUs (AMD EPYC).", "r²SCAN single point (36 atoms, 40 k-points): 15 s on 16 vCPUs (AMD EPYC).", "r²SCAN single point with band energies, 3 runs (36 atoms, 10 k-points): from 11 s (bands at 8 k-points) to 23 s (bands at 32 k-points) on 16 vCPUs (AMD EPYC), summing to 52 s.", "r²SCAN+SOC single point with band energies (36 atoms, 10 k-points, with a search for the band edges over many further k-points): 38 s on 16 vCPUs (AMD EPYC).", "Together these used 29 vCPU-minutes."]}}